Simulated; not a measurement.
{"fragment": "CHCHCC", "formula": "C4H2", "face": "Mo(111)", "about": "Part of a network of reactions for the thermal atomic layer deposition of Mo on itself. The slab was cut from the crystal at rev-vdW-DF2's lattice (a = 3.149 Å), and is 9.7 Å thick, with its lowest 50% of atoms held. In rev-vdW-DF2 its surface energy is 8% above that of the lowest face that was tried, (110). In rev-vdW-DF2's tests of this slab with Cl, CO and an adatom, a finer k-mesh than the energies' moved an energy of adsorption by up to 0.03 eV (1.5%), a wider cell (where the site was the same) by 0.010 eV (0.6%), and more held layers by 0.06 eV (3.7%), where the percentages are of those energies' mean size.", "method": "Plane-wave PAW DFT. rev-vdW-DF2 made the structures and vibrations, from starts that learned potentials proposed, and r²SCAN+rVV10, optB88-vdW and RPBE are single points on those structures. optB88-vdW is close kin to rev-vdW-DF2, so their agreement shows little, and RPBE has no dispersion, so it binds large fragments too weakly. A star marks what is adsorbed. Each fragment is alone in its cell on a clean face, where a film that grows is crowded and rough. Energies are electronic, with no zero-point energy unless they say so. The slab is Mo84, with its lowest 42 atoms held, in a cell of 1.20 nm² by 25 Å, with a dipole correction. Its k-mesh is 2×2 shifted for structures and 3×3 shifted for energies, which are extrapolated from a Gaussian smearing of 0.2 eV. Each energy had a search for lower electronic states. rev-vdW-DF2's also tested for a magnet, and the other methods have spin only where it found one. Free molecules and solids were relaxed in rev-vdW-DF2 too, in cells and meshes of their own, and each method has one cutoff for them and the slab. Atoms count as bonded within 1.22 times the sum of their covalent radii plus 0.1 Å, and hollows of different stacking aren't told apart. Wavenumbers are with the slab held still, so by the reduced mass the stretch of a bond to one of its atoms is too low, by up to about half where that atom is much the lighter.", "search": "The learned potential PET-MAD relaxed 112 starts, which were made by docking it at random sites. It then tried 64 changes to the lowest. Another learned potential relaxed 144 more starts. DFT relaxed 3 of the proposed structures.", "known_errors": ["Against 9 binding energies of H, O and small molecules on Ru, Rh and Ir, derived from measurements, the mean absolute error was 0.33 eV (29% of the mean size) in rev-vdW-DF2, 0.49 (43%) in r²SCAN+rVV10, 0.33 (29%) in optB88-vdW and 0.29 (25%) in RPBE. In rev-vdW-DF2, all of them were too strong. RPBE's error is mostly that of NH₃ and two alkanes, which it binds too weakly or not at all. In rev-vdW-DF2, 7 differences between them of over 0.2 eV (0.61 on average) were 25% off, and 100% had the right sign. So rev-vdW-DF2 missed our pass mark (0.2 eV and 25%, with differences under 50% off and 85% right in sign). Trends between faces are barely tested. No measured case had a halogen, a precursor or a large ligand, or was on Mo or a compound.", "A random 75 early fragments were searched again, about three times as hard and from another seed. In rev-vdW-DF2 that found a state over 0.1 eV lower (3% of a mean formation energy) in 6 of them, by at most 0.8 eV. The larger ones among them had had about 50 to 65 starts on PET-MAD, where later ones have 112."], "first_starts_that_became_something_else_on_PET-MAD": {"CCHCC* + H*": 2, "cyclo[CCCHCH]*": 2}, "formation_energy_eV": {"reaction": "4 CH4(g) → CHCHCC* + 7 H2(g)", "rev-vdW-DF2": 3.2, "r²SCAN+rVV10": 3.61, "optB88-vdW": 3.39, "RPBE": 4.61, "range": "1.41 eV, 38% of their mean size (0.41 eV without RPBE)", "signs": "agree"}, "in_rev-vdW-DF2": {"bonded": "C to 4 Mo (×2); C to 1 Mo; C to 3 Mo", "bonds_to_the_slab_Å": {"C1–Mo(s)": [2.07, 2.16, 2.17, 2.17], "C2–Mo(s)": [2.24, 2.38, 2.44, 2.44], "C3–Mo(s)": [2.21], "C5–Mo(s)": [2.22, 2.48, 2.52]}, "own_bonds_Å": {"C1–C2": 1.47, "C2–C3": 1.47, "C3–H4": 1.1, "C3–C5": 1.44, "C5–H6": 1.1}, "bader_charge_e": -2.13, "bader_charges_e": {"C1": -0.94, "C2": -0.54, "C3": -0.18, "H4": 0.04, "C5": -0.53, "H6": 0.01}, "work_function_eV": {"clean": 4.27, "with_it": 4.16}, "d_band_centre_of_the_bonded_atoms_when_clean_eV": -0.17, "largest_move_of_a_slab_atom_Å": 0.26, "wavenumbers_cm-1": "196 252 280 348 400 426 471 542 667 693 811 926 1008 1099 1150 1242 2949 3017", "poses_and_their_eV_above_it_on_the_structures_mesh": [["C to 4 Mo (×2); C to 1 Mo; C to 3 Mo", 0.0], ["C to 4 Mo (×2); C to 1 Mo; C to 2 Mo", 0.28]], "structure_Å": "C1 0.00 0.00 0.38; C2 -1.31 -0.53 0.78; C3 -1.15 -1.65 1.73; H4 -1.69 -1.67 2.68; C5 -0.08 -2.55 1.39; H6 0.17 -3.27 2.18; Mo(s) -0.61 -0.82 -1.54; Mo(s) 1.19 1.28 -0.72; Mo(s) -1.45 1.58 0.05; Mo(s) 1.71 -1.29 0.13; Mo(s) -3.19 -0.30 -0.65; Mo(s) -2.19 -2.70 0.09; Mo(s) 0.28 -3.29 -0.67"}, "run_times": ["a search for a fragment's poses with the learned potential PET-MAD (90 atoms): 463 s on 16 vCPUs (AMD EPYC).", "relaxations with a learned potential, and not DFT (90 atoms): 19 s on one shared H100.", "rev-vdW-DF2 relaxation of a slab, 4 runs (84 to 90 atoms): 71 to 200 s each on 16 vCPUs (AMD EPYC, Intel Xeon).", "rev-vdW-DF2 single point on a slab, with a search for lower electronic states, 3 runs (84 to 90 atoms): 55 to 929 s each on 16 vCPUs (AMD EPYC, Intel Xeon).", "r²SCAN+rVV10 single point on a slab, with a search for lower electronic states, 2 runs (84 to 90 atoms): 183 to 255 s each on 16 vCPUs (AMD EPYC).", "optB88-vdW single point on a slab, with a search for lower electronic states, 2 runs (84 to 90 atoms): 76 to 81 s each on 16 vCPUs (AMD EPYC, Intel Xeon).", "RPBE single point on a slab, with a search for lower electronic states, 2 runs (84 to 90 atoms): 168 to 251 s each on 16 vCPUs (Intel Xeon).", "rev-vdW-DF2 force constants of an adsorbate by finite differences in the DFT code (90 atoms): 3,395 s on 16 vCPUs (Intel Xeon)."]}